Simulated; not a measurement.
{"formula": "MgZrN2", "space_group": "I4_1/amd", "property": "point defect", "of": {"defect": "Mg on Zr's site"}, "method": {"name": "HSE06 supercell at one k-point, with the atoms held where r²SCAN left them after a search in PBEsol, and corrected for its size", "program": "VASP 6.6.1, with our DFT code for the band gap and the permittivities, and pydefect 0.10.1 for the correction", "known_error": "This sort of defect wasn't checked systematically, but donors' levels deeper than 0.1 eV were 0.3 eV from measured ones on average, and anion vacancies' 0.5 eV."}, "notes": ["Charges from 0 to −2 were calculated, in a supercell of 80 atoms whose images lie 10.0 Å apart. There, at one mean-value k-point, away from Γ, VASP relaxed nine defect structures with PBEsol, and then, with r²SCAN, the best at each charge that the defect held. A relaxation stops, often at its first step in the second functional, once it is predicted to gain under 4 meV more in the first or 8 meV in the second, and that gain is counted. One that runs out of steps may have up to 50 meV left. The size correction (after Kumagai and Oba) uses a static permittivity of 42 to 56 by axis.", "Only the nearest neighbours are listed, so longer bonds may be left out.", "A shallow level's depth isn't the hybrid's own, since the model takes its mass and permittivity from the study in r²SCAN."], "caution": "Some of these results are doubtful; see the notes after them.", "values": {"host_band_gap_eV": 1.6, "stable_charges": [0, -1, -2], "further_charges_may_be_stable": true, "transition_levels": [{"charges": "0/-1", "above_valence_band_eV": 0.0, "below_conduction_band_eV": 1.6, "kind": "shallow acceptor"}, {"charges": "-1/-2", "above_valence_band_eV": 0.01, "below_conduction_band_eV": 1.58, "kind": "shallow acceptor"}]}, "structure": {"origin_choice": 2, "cell": {"a": 4.457, "c": 9.209}, "sites": [["Mg", "4a", 0, 0.75, 0.125], ["Zr", "4b", 0, 0.25, 0.375], ["N", "8e", 0, 0.25, 0.1347]], "relaxed_in": "r²SCAN", "starting_structure": "a calculated one from the Materials Project"}, "ground_state": {"method": "r²SCAN", "program": "our DFT code", "energy_above_hull_meV_per_atom": 0, "magnetic_order": "none"}, "notes_on_the_results": {"notes": ["VASP then ran HSE06 on two of the defect's structures and on the perfect cell, with the atoms held. Those are the states that were stable in r²SCAN or might become so, and the hybrid hasn't tested any other charge. The valence-band top is the perfect cell's highest level, moved by r²SCAN's step from its k-point to the true top, and the gap of 1.6 eV is HSE06's by our DFT code.", "As the Fermi level rises through the gap, the defect's charge goes from 0 to −1, then −2. (0/−1) is shallow: no deeper state of its hole was found, and a hydrogen-like model with a calculated band mass of 0.62 free-electron masses binds it by under 0.01 eV. (−1/−2) is shallow: no deeper state of its hole was found, and a hydrogen-like model with a calculated band mass of 0.62 free-electron masses binds it by roughly 0.013 eV. No positive state was found to be stable in the gap.", "Counting from the valence-band top, the study from r²SCAN's energies, in the same gap, has (0/−1) shallow, under 0.01 eV from the valence-band top by a hydrogen-like model; (−1/−2) shallow, about 0.013 eV from the valence-band top by a hydrogen-like model.", "At a charge of −2, it has 6 N at 2.27 Å, where Zr had 6 N at 2.22 Å.", "In HSE06 some of the charge is in a band at a charge of −1, so that state is left out.", "No run was made at a positive charge, since the search stops where PBEsol shows no level of the defect's own for more holes, so such a state isn't ruled out.", "These further numbers aren't settled. A state at a charge of −1 isn't counted, since some of the charge is in a band. If it is counted, then by HSE06's own states, at −1 and −2, (−1/−2) lies 0.03 eV above the valence-band top. The energy of so spread a hole depends on the cell. At its one k-point, the perfect crystal's highest filled level lies 0.26 eV below the valence-band top, and the hole gains up to 0.14 eV by exchange with itself.", "The remaining notes are on the crystal's structure and ground state.", "At its size, the gap in r²SCAN is typically 20 to 40% too narrow, by our tests, and can be under half the real one."]}, "run_times": {"this_property": ["Our DFT code, r²SCAN single point (8 atoms, 5×5×5 k-mesh): 2 s on 4 vCPUs (AMD EPYC 9R45).", "Our DFT code, HSE06 single point (8 atoms, 147 k-points): 9.7 min on 16 vCPUs (Intel Xeon).", "Our DFT code, r²SCAN single point with band energies (8 atoms, 245 k-points, bands at 4 k-points): 4 s on 4 vCPUs (Intel Xeon 6975P-C).", "Our DFT code, r²SCAN DFPT Γ-point phonons, permittivity and Born charges with their ground state (8 atoms, 245 k-points, 980-point k-mesh for the density and further k-points of its own for the field's response): 32 s on 16 vCPUs (Intel Xeon).", "pydefect, finite-size charge corrections, 10 runs: 2 to 4 s each on 4 vCPUs, summing to 27 s.", "Its runs, timed or not, include those on the perfect crystal, and the semilocal search for the defect's structures."]}}